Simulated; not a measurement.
{"formula": "Hg6Si2O7", "space_group": "C2/m", "property": "point defect", "of": {"defect": "S on O's site", "site": ["O", "4i", 0.1944, 0, 0.8805]}, "method": {"name": "r²SCAN supercell at one k-point, searched from several starting structures in PBEsol, corrected for its size, and set against HSE06's band edges", "program": "VASP 6.6.1, with our DFT code for the band edges and the permittivity, and pydefect 0.10.1 for the correction"}, "notes": ["An electron that might trap itself beside it wasn't sought. Only the nearest neighbours are listed, so longer bonds may be left out.", "The remaining notes are on the crystal's structure and ground state.", "The gap in r²SCAN is typically 20 to 30% too narrow, by our tests."], "caution": "Some of these results are doubtful; see the notes after them.", "values": {"stable_charges": null, "transition_levels": null, "formation_energy_with_fermi_level_at_valence_band_top_eV": null, "formation_energy_with_fermi_level_in_mid_gap_eV": null}, "structure": {"cell": {"a": 11.818, "b": 7.634, "c": 6.1, "beta": 111.57}, "sites": [["Hg", "4i", 0.3853, 0, 0.9528], ["Hg", "8j", 0.116, 0.26, 0.5831], ["Si", "4i", 0.1474, 0, 0.1031], ["O", "2a", 0, 0, 0], ["O", "4i", 0.1944, 0, 0.8805], ["O", "8j", 0.1937, 0.1766, 0.262]], "relaxed_in": "r²SCAN", "starting_structure": "a measured one from the Crystallography Open Database"}, "ground_state": {"method": "r²SCAN", "program": "our DFT code", "energy_above_hull_meV_per_atom": 0, "magnetic_order": "none"}, "notes_on_the_results": {"notes": ["Charges from +2 to −2 were calculated, in a supercell of 60 atoms whose images lie 9.8 Å apart. There, at one mean-value k-point, away from Γ, VASP relaxed 16 defect structures with PBEsol, and then, with r²SCAN, the best at each charge that the defect held. A relaxation stops, often at its first step in the second functional, once it is predicted to gain under 4 meV more in the first or 8 meV in the second, and that gain is counted. One that runs out of steps may have up to 50 meV left. The size correction (after Kumagai and Oba) uses a static permittivity of 10.2 to 12.5 by axis. Of three sites it is on the one that is lowest at a charge of 0, by 0.22 and 2.36 eV in PBEsol. Its other charges were started only there, and on another site its levels may differ.", "The band edges are HSE06's, by our DFT code, 2.4 eV apart. Aligned by the mean electrostatic potential, HSE06's valence-band top lies 0.31 eV below r²SCAN's, and its conduction-band bottom 0.22 eV above r²SCAN's, whose gap is 1.83 eV with the supercell's settings. These values leave out spin–orbit coupling, which hardly changes the ground state's gap. Unless it is said below, a deep level stays put while those edges move, so its depth changes by that edge's shift.", "The defect's levels aren't settled, since the search for a trapped hole found only one that is spread over many atoms, whose depth this method can't give.", "What follows is what came out all the same, and none of it is settled. The states that are counted give no level in the gap.", "At a charge of 0, it has 1 Si at 2.14 Å and 1 Hg at 2.38 Å, where O had 1 Si at 1.65 Å and 1 Hg at 2.13 Å, and lies 0.4 Å off the site.", "Formation energy, not settled: 4.80 eV with the Fermi level in mid-gap (4.80 eV at the valence-band top and 4.80 eV at the conduction-band bottom), with chemical potentials, counted from the elements at 0 K, of −3.38 eV for S and −0.99 eV for O, in equilibrium with elemental Hg, solid SiO₂ from the Materials Project and solid Hg₂SO₄ from the Materials Project. By these energies the crystal can't form from O₂ at 1000 K and 1 bar (−1.10 eV for O), so the growth that needs the least of that gas is taken, whether or not it is the best."], "on_the_method": {"known_error": "This sort of defect wasn't checked systematically, but donors' levels deeper than 0.1 eV were 0.4 eV from measured ones on average, and anion vacancies' 0.6 eV; formation energies were 0.5 eV off for Schottky and Frenkel pairs, nearly all in halides, and a like calculation of neutral oxygen vacancies was 0.8 eV off."}}, "run_times": {"this_property": ["Our DFT code, r²SCAN single point, 2 runs (15 atoms): 9 s (36 k-points) and 12 s (150 k-points) on 4 vCPUs.", "Our DFT code, HSE06 single point with band energies (15 atoms, 36 k-points, bands at 4 k-points): 2.0 min on 16 vCPUs (Intel Xeon).", "Our DFT code, r²SCAN single point with band energies (15 atoms, 75 k-points, bands at 4 k-points): 19 s on 4 vCPUs (Intel Xeon).", "Our DFT code, r²SCAN DFPT Γ-point phonons, permittivity and Born charges with their ground state (15 atoms, 60 k-points, further k-points of its own for the field's response): 45 s on 16 vCPUs (AMD EPYC).", "pydefect, finite-size charge corrections, 15 runs: 2 to 4 s each on 4 vCPUs (Intel Xeon), summing to 38 s.", "Its runs, timed or not, include those on the perfect crystal, and any on an element, but not those behind its hull of competing phases."]}}